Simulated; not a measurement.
{"property": "capture of carriers at a defect's level", "host": "germanium", "formula": "Ge", "space_group": "Fd-3m", "defect": "Sn on a site of Ge next to an interstitial H", "symbol": "Sn_Ge–H_i", "level": "(0/-1)", "series": ["Capture at the levels of Sn_Ge–H_i in germanium", "Capture at the (0/-1) level of Sn_Ge in germanium, alone and with a neighbouring defect", "Capture at the (0/-1) level of H_i in germanium, alone and with a neighbouring defect"], "method": "Every value is calculated by DFT, and not measured, in our plane-wave PAW DFT code. Each is under its method's name: the screened hybrid HSE06; DD-r²SCAN, which is r²SCAN with a share of 1/ε∞ = 0.065 of unscreened exact exchange; the middle-range hybrid HISS; or plain r²SCAN, whose gap is too narrow. The cell has 216 sites, on the measured lattice (at 298 K, doi:10.1107/S0021889875010965), with a shifted 2×2×2 k-mesh and smooth cutoffs centred on 480 eV (HSE06 and HISS) and 510 eV (DD-r²SCAN and r²SCAN). The defect's runs and the band edges take large frozen cores for Ge. Each charge's start came from a search of many sites, shapes and spins in r²SCAN and HSE06, on an earlier build. HSE06 relaxed those starts. To find two states that a downhill path joins, one charge's structure is then given the other charge and relaxed. Each method relaxed both states at those spins, and followed each along the line through the minima, with closed shells kept unpolarised. Lower electronic states were searched for at both minima's structures, and not at the other points. The points take a looser SCF tolerance than the default, which moved a test's energy by under 0.2 meV. Where the carrier leaves its orbital on the defect, the difference of the two curves is extended as a straight line. Levels have Kumagai and Oba's correction (Phys. Rev. B 89, 195205), and count from that method's own band edges. Cross-sections follow Alkauskas, Yan and Van de Walle (Phys. Rev. B 90, 075202), on each method's anharmonic curves. All take HSE06's electron–phonon coupling with the bands within 26 meV of the edge, uncorrected for the cell's charge, and a point charge's Sommerfeld factor at HSE06's harmonic mean mass. That analysis is by our own code. There is no spin–orbit coupling, dispersion term, vibrational entropy or narrowing of the gap by vibrations.", "lab_check": {"result": "This kind missed most of the marks that were set before it was compared with measurements. Only its levels passed. The figures are HSE06's, mostly for Si, Ge and GaN, and no gate oxide or silicon nitride was checked.", "levels": "Passed in HSE06 and DD-r²SCAN, and missed in the other two. 55 of 57 were found, and missed by 0.13 eV on average (10% of the gap), and by up to 0.67. DD-r²SCAN's missed by 0.13, HISS's by 0.18 and r²SCAN's by 0.28. Differences within a host missed by 0.14 eV, which is 90% of their mean size, though those over 0.2 eV had the right sign in 93% of pairs. The only three in oxides (Ga₂O₃ and ZnO) were all about 0.4 eV too shallow (34 to 71% of their depth). HSE06's gaps of GaN and AlN are 8% too narrow, and the other hybrids' 5 to 16% too wide. Oxides' gaps may be further off.", "relaxation_energies": "Missed. 20 were too large by 0.17 eV on average (53% of the measured mean), as an offset and not a factor, and the other hybrids' were larger still. In GaN about 0.07 eV of that comes from how the measured ones are defined. Changes within a host were good to 28%, and those over 0.1 eV had the right sign in 96% of pairs. Ten phonon energies were 37% too low, largely as they leave out the ions beyond the cell.", "light": "Missed. All 16 energies were too low, by 0.45 eV on average (17%; DD-r²SCAN's missed by 12% and HISS's by 11%) and by up to 1.3 in ZnO, though changes over 0.2 eV within a host all had the right sign. Ten widths in GaN were within 11% on average, but their order was unreliable.", "cross_sections": "Missed badly. 30 of 44 got a value. The 16 that release under three times their relaxation energy were off by a median factor of 10, and by up to 10⁵. The other 14 were off by a median factor of about 6,000, and by up to 10¹⁰ or more, nearly all too low, as were all 7 at attractive centres.", "barriers": "Missed. The cross-sections' own had a value for only 11, which missed by 0.02 eV on average, or as much as their size. Of the 16 classical barriers on the curves, 8 were under 0.1 eV, and the rest were 0.12 to 2.3 eV. So a high barrier or a small cross-section here doesn't show that the real capture is slow."}, "known_error": "A random sample, of 69 levels of 25 defects, was repeated in HSE06 in a cell about twice as large, at one k-point. In gaps over 2 eV the levels moved by 0.3% of the gap on average, the relaxation energies by 1.5% of their mean and the barriers by 5% of theirs. In narrower gaps those were 1.3%, 7% and 27%, the last mostly in a few cases. Cross-sections typically moved under twofold, but at worst by over 10⁵ (in Ge). By the later, fuller set of those repeats, about one in nine distances between the minima, and one in seven Huang–Rhys factors, moved by 10% or more. Searching 26 crossings in all coordinates changed their barriers by about 20% of their mean, and lowered 5 by over 0.1 eV. In a small cell, VASP's HSE06 repeated 172 sums of the two relaxation energies to 0.3% of their mean in the wider gaps, and to 0.5% in the narrower. In one more it ended in another electronic state, and was 55% higher. A barrier that rests on an extended curve is rough. Searching 61 defects again, with three times the random moves, found a lower state at 7 of their 183 stable charges (4%).", "definitions": "Q is the mass-weighted distance along the straight line from the higher charge's minimum (x = 0) to the lower's (x = 1). A charge's relaxation energy is its energy at the other's structure above its own minimum. Its phonon energy is from the cell's curvature along Q about that minimum, and its Huang–Rhys factor counts the phonons in its relaxation. A barrier on the curves is the least classical energy at which the two states meet, with the carrier at its band's edge. Tunnelling or a crossing off the line can make a real activation energy far lower, and a repulsive centre's field adds to it. Marcus's is (released − λ)²/4λ, for the mean relaxation energy λ, where the two are within twofold. A capture is inverted if it releases more than the final charge's relaxation energy. Light's energies are vertical ones, between the level and that band's edge. They're given where they lie in the gap and both charges keep the carrier on the defect, and don't show that it glows. A width is at half height, for a Gaussian. It takes one vibration along the line for all those in the cell, and so is narrower than they would give wherever soft and stiff ones both take part. A cross-section is for direct capture by many phonons alone, into one final structure, and is the coefficient over √(3kT/m), with the density-of-states mass. It leaves out capture through excited or hydrogen-like states, other vibrations, Auger capture and light, so a real one can be far larger. The carrier is taken to be in its band, though many oxides trap holes by themselves. A host's atom between the sites, with an empty site beside it, has sometimes just swung aside by about 1 Å, with its bonds whole. A small v is a vacancy.", "notes_with_values_in_HSE06_unless_they_name_another_method": ["Some of these results are doubtful; see the notes after them."], "band_gap_eV": {"HSE06": 0.79, "DD-r²SCAN": 0.7, "HISS": 1.06, "r²SCAN": 0.45}, "level_above_valence_band_eV": {"HSE06": 0.23, "DD-r²SCAN": 0.23, "HISS": 0.39, "r²SCAN": 0.11}, "distance_between_the_minima_u½Å": {"HSE06": 2.42, "DD-r²SCAN": 2.32, "HISS": 2.43, "r²SCAN": 2.12}, "longest_move_of_an_atom_Å": {"HSE06": 0.14, "DD-r²SCAN": 0.14, "HISS": 0.16, "r²SCAN": 0.12}, "states": [{"charge": 0, "net_spin_μB": 1, "structure_in_HSE06": "One H lies between the sites, with 1 Ge at 1.62 Å. One Sn lies on a 4-fold site of Ge, with 4 Ge at 2.60 to 2.90 Å. Those two atoms are 4.52 Å apart.", "relaxation_energy_eV": {"HSE06": 0.1, "DD-r²SCAN": 0.09, "HISS": 0.12, "r²SCAN": 0.07}, "phonon_energy_meV": {"HSE06": 12, "DD-r²SCAN": 12, "HISS": 13, "r²SCAN": 12}, "Huang_Rhys_factor": {"HSE06": 8.1, "DD-r²SCAN": 7.5, "HISS": 9.1, "r²SCAN": 5.8}}, {"charge": -1, "net_spin_μB": 0, "structure_in_HSE06": "One H lies between the sites, with 1 Ge at 1.67 Å. One Sn lies 0.31 Å from a 4-fold site of Ge, with 4 Ge at 2.61 to 2.82 Å. Those two atoms are 4.49 Å apart.", "relaxation_energy_eV": {"HSE06": 0.11, "DD-r²SCAN": 0.1, "HISS": 0.13, "r²SCAN": 0.08}, "phonon_energy_meV": {"HSE06": 13, "DD-r²SCAN": 13, "HISS": 14, "r²SCAN": 13}, "Huang_Rhys_factor": {"HSE06": 8.7, "DD-r²SCAN": 8.0, "HISS": 9.6, "r²SCAN": 6.6}}], "electron_capture": {"reaction": "Sn_Ge–H_i(0) + e⁻ → Sn_Ge–H_i(-1)", "centre": "neutral", "energy_released_eV": {"HSE06": 0.56, "DD-r²SCAN": 0.48, "HISS": 0.67, "r²SCAN": 0.34}, "barrier_rests_on_an_extended_curve_in": "DD-r²SCAN and r²SCAN", "barrier_on_the_curves_eV": {"HSE06": 0.48, "DD-r²SCAN": 0.35, "HISS": 0.55, "r²SCAN": 0.18}, "Marcus's_barrier_eV": {"HSE06": 0.5, "DD-r²SCAN": 0.38, "HISS": 0.57, "r²SCAN": 0.23}, "emitted_light_eV": {"HSE06": 0.45, "DD-r²SCAN": 0.38, "HISS": 0.53, "r²SCAN": 0.25}, "its_width_at_0_K_eV": {"HSE06": 0.09, "DD-r²SCAN": 0.09, "HISS": 0.1, "r²SCAN": 0.08}, "absorbed_light_that_frees_the_carrier_eV": {"HSE06": 0.66, "DD-r²SCAN": 0.57, "HISS": 0.79, "r²SCAN": 0.4}, "doubts_on_the_cross_section": "In HSE06 the capture releases over three times its relaxation energy, where one vibration gives far too little, and other routes usually take over.", "direct_multiphonon_cross_section_at_300_K_cm²": {"HSE06": 1.5e-21, "DD-r²SCAN": 4.8e-20, "HISS": 1.8e-22, "r²SCAN": 9.4e-18}, "its_range_among_the_hybrids_in_decades": 2.4, "in_HSE06": {"coupling_eV_per_u½Å": 0.0044, "coupling_taken_at": "Sn_Ge–H_i(-1)", "Sommerfeld_factor_at_300_K": 1.0, "coefficient_at_300_K_cm³_per_s": 3.9e-14, "cross_section_cm²": {"150 K": "under 1e-24", "450 K": 9e-20}, "its_activation_energy_near_300_K_eV": 0.29}}, "hole_capture": {"reaction": "Sn_Ge–H_i(-1) + h⁺ → Sn_Ge–H_i(0)", "centre": "attractive", "energy_released_eV": {"HSE06": 0.23, "DD-r²SCAN": 0.23, "HISS": 0.39, "r²SCAN": 0.11}, "barrier_rests_on_an_extended_curve_in": "HSE06, DD-r²SCAN, HISS and r²SCAN", "barrier_on_the_curves_eV": {"HSE06": 0.06, "DD-r²SCAN": 0.07, "HISS": 0.27, "r²SCAN": 0.01}, "Marcus's_barrier_eV": {"HSE06": 0.04, "DD-r²SCAN": 0.04, "HISS": 0.14, "r²SCAN": 0.0}, "emitted_light_eV": {"HSE06": 0.14, "DD-r²SCAN": 0.14, "HISS": 0.27}, "its_width_at_0_K_eV": {"HSE06": 0.07, "DD-r²SCAN": 0.07, "HISS": 0.09}, "absorbed_light_that_frees_the_carrier_eV": {"HSE06": 0.34, "DD-r²SCAN": 0.33, "HISS": 0.53, "r²SCAN": 0.19}, "doubts_on_the_cross_section": "A value over 1.1e-13 cm² passes what s-wave scattering allows at 300 K, so it only shows that the capture is very fast.", "direct_multiphonon_cross_section_at_300_K_cm²": {"HSE06": 4.6e-14, "DD-r²SCAN": 3.8e-14, "HISS": 1.5e-16, "r²SCAN": 1.5e-13}, "its_range_among_the_hybrids_in_decades": 2.5, "in_HSE06": {"coupling_eV_per_u½Å": 0.022, "coupling_taken_at": "Sn_Ge–H_i(0)", "Sommerfeld_factor_at_300_K": 3.2, "coefficient_at_300_K_cm³_per_s": 8.7e-07, "cross_section_cm²": {"150 K": 2.3e-14, "450 K": 5.3e-14}, "its_activation_energy_near_300_K_eV": 0.02}}, "agreement_between_methods": {"the_level_lies": {"in the gap's lower half": "HSE06, DD-r²SCAN, HISS and r²SCAN"}, "the_lower_barrier_on_the_curves_is": {"the hole's": "HSE06, DD-r²SCAN, HISS and r²SCAN"}, "the_electron's_capture_is": {"inverted": "HSE06, DD-r²SCAN, HISS and r²SCAN"}, "the_hole's_capture_is": {"inverted": "HSE06, DD-r²SCAN, HISS and r²SCAN"}, "range_of_λ_among_the_hybrids_as_percent_of_its_mean": 29}, "atoms_in_HSE06": {"orbital_that_takes_the_carrier": "By Löwdin's projections at x = 0.5 and one k-point, which can make like atoms differ, it has 28% on Sn1 (mostly p) and 8% on H1 (mostly s), and 13% on the half of the atoms that is furthest from the defect.", "bonds_and_near_distances_that_change_most_Å_from_0_to_-1": ["Ge1–Sn1 2.898 → 2.821", "Ge1–H1 1.624 → 1.670", "Ge8–Ge1 2.443 → 2.421", "Ge10–Ge1 2.443 → 2.421", "Ge9–Ge1 2.443 → 2.421", "Ge13–Ge5 2.451 → 2.435"], "columns": "atom | place at x = 0, in Å from the defect's middle | move to x = 1, in Å | moments at x = 0 and 1, in μB", "nearest_atoms": ["Sn1 | 1.30 1.31 -1.31 | -0.08 -0.08 0.08 | 0.27 0.00", "H1 | -1.30 -1.31 1.31 | -0.06 -0.06 0.06 | 0.07 0.00", "Ge1 | -0.37 -0.37 0.37 | -0.04 -0.04 0.04 | 0.06 0.00", "Ge2 | -2.87 -2.87 -0.02 | 0.00 0.00 0.03 | 0.02 0.00", "Ge3 | -2.87 0.02 2.87 | 0.00 -0.03 0.00 | 0.02 0.00", "Ge4 | 0.02 -2.87 2.87 | -0.03 0.00 0.00 | 0.02 0.00", "Ge5 | 2.85 -0.10 -2.85 | -0.01 0.07 0.01 | 0.04 0.00", "Ge6 | 2.85 2.85 0.10 | -0.01 -0.01 -0.07 | 0.04 0.00", "Ge7 | -0.10 2.85 -2.85 | 0.07 -0.01 0.01 | 0.04 0.00", "Ge8 | -1.48 -1.48 -1.50 | -0.01 -0.01 0.03 | 0.03 0.00", "Ge9 | 1.50 -1.48 1.48 | -0.03 -0.01 0.01 | 0.03 0.00", "Ge10 | -1.48 1.50 1.48 | -0.01 -0.03 0.01 | 0.03 0.00", "Ge11 | -4.24 -1.42 1.42 | -0.02 -0.01 0.01 | 0.01 0.00", "Ge12 | -1.42 -4.24 1.42 | -0.01 -0.02 0.01 | 0.01 0.00", "Ge13 | 4.23 1.39 -4.23 | 0.01 0.00 -0.01 | 0.03 0.00"]}, "curves_in_HSE06": {"columns": "x | Q in u½Å | the cell's energy in eV above its own minimum, of Sn_Ge–H_i(0) | of Sn_Ge–H_i(-1). Brackets mark a point that the curve leaves out, as one charge's electrons are changing their state there or before it, and a dash one that wasn't obtained.", "points": ["-5.03 | -12.18 | 2.569 | (3.302)", "-3.67 | -8.90 | 1.394 | (2.142)", "-2.42 | -5.87 | 0.605 | 1.211", "-1.19 | -2.89 | 0.145 | 0.516", "0.00 | 0.00 | 0.000 | 0.111", "0.25 | 0.61 | 0.006 | 0.063", "0.50 | 1.21 | 0.024 | 0.028", "0.75 | 1.82 | 0.055 | 0.007", "1.00 | 2.42 | 0.096 | 0.000", "2.12 | 5.13 | (0.387) | 0.144", "3.27 | 7.93 | (0.890) | 0.607", "4.43 | 10.74 | – | 1.402", "5.65 | 13.70 | – | 2.594"]}, "repeats": {"HSE06_in_64_sites_at_one_k_point": {"level_above_valence_band_eV": 0.03, "distance_u½Å": 2.83, "relaxation_energies_eV": [0.1, 0.1], "barriers_eV": {"electron": 1.78, "hole": 0.01}, "sum_of_that_cell's_own_two_relaxation_energies_at_those_structures_eV": {"HSE06 in our DFT code": 0.198, "HSE06 in VASP 6.6.1, at 600 eV": 0.198}}}, "host_crystal": {"primitive_cell_Å": ["0.0000 2.8289 -2.8289", "-2.8285 -2.8288 0.0000", "0.0000 2.8289 2.8289"], "supercell_matrix": [[3, 6, 3], [3, 0, 3], [3, 0, -3]], "nearest_image_Å": 17, "means_over_directions_in_HSE06": {"optical_permittivity": 15.36, "static_permittivity": 15.4}, "masses_of_one_band_and_valley_in_HSE06": {"electron": {"density_of_states": 0.21, "harmonic_mean": 0.12}, "hole": {"density_of_states": 0.39, "harmonic_mean": 0.077}}}, "notes_on_the_results": {"notes_with_values_in_HSE06_unless_they_name_another_method": ["Sn_Ge–H_i(0) is never the lowest charge (a negative U), by at least 0.15 eV: +1 and -1 are equal at 0.38 eV from the valence band's edge.", "In r²SCAN the curves leave out one or more points at or between the minima, from where the energy or slope breaks from their trend, so barriers beyond that are less sure."]}, "run_times": ["HSE06 relaxation and search for lower electronic states in our DFT code, 3 runs (217 atoms): 43 to 61 s each on one H200.", "HSE06 in our DFT code: both charges' relaxations, the points of both curves, and the searches for lower electronic states, 2 runs (65 to 217 atoms): 78 to 525 s each on one H200.", "HSE06 relaxation of the perfect supercell, and band edges in the primitive cell, in our DFT code, 2 runs (64 to 216 atoms): 15 to 23 s each on one H200.", "HSE06 electron–phonon couplings with the band edges in our DFT code (217 atoms): 455 s on one H200.", "DD-r²SCAN in our DFT code: both charges' relaxations, the points of both curves, and the searches for lower electronic states (217 atoms): 736 s on one H200.", "DD-r²SCAN relaxation of the perfect supercell, and band edges in the primitive cell, in our DFT code (216 atoms): 24 s on one H200.", "HISS in our DFT code: both charges' relaxations, the points of both curves, and the searches for lower electronic states (217 atoms): 552 s on one H200.", "HISS relaxation of the perfect supercell, and band edges in the primitive cell, in our DFT code (216 atoms): 38 s on one H200.", "r²SCAN in our DFT code: both charges' relaxations, the points of both curves, and the searches for lower electronic states (217 atoms): 2,508 s on 32 vCPUs (AMD EPYC).", "r²SCAN relaxation of the perfect supercell, and band edges in the primitive cell, in our DFT code (216 atoms): 76 s on 32 vCPUs (AMD EPYC)."]}